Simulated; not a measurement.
{"formula": "Ni3Ir2Cu", "space_group": "Fddd", "property": "relaxed structure and formation energy", "method": {"name": "r²SCAN", "program": "our DFT code", "known_error": "On magnetic metals in our tests, it missed measured formation enthalpies by 0.08 eV per atom and volumes by 2% on average. Its competing phases and elements may have used any of our builds. Put on one zero, their energies agreed within 0.13 meV per atom in nine of ten, but about one magnetic run in fifty ended in another state."}, "notes": ["A learned potential took the relaxation's first steps, and DFT finished it. No distortion of lower symmetry was looked for, except any that an order of spins or orbitals brings, so the crystal may be unstable against one.", "The values with spin–orbit coupling rest on a further run, with no atom moved and the spins started along c. All the others leave it out. In our tests on six compounds, our DFT code and VASP differed by 0.01 eV per atom on average in the coupling's effect on the formation energy.", "The hull is built from a list of measured and predicted phases of these elements, in the same method. Most of those were relaxed by a learned potential and then loosely by DFT, which in a few left the potential's cell as it was.", "In our tests the cohesive energies of 22 transition metals missed by 0.4 eV per atom on average, and a compound carries its elements' errors in proportion.", "The states at the Fermi level are averaged over about 0.1 eV.", "A label such as Ni1 counts that element's sites, in the structure's order.", "The formation energy is relative to ferromagnetic fcc Ni, fcc Ir and fcc Cu.", "Our list of phases has no other structure of this formula, so none was compared.", "r²SCAN can give a metal moments that are too large, or that the real one lacks, and can choose the wrong order."], "values": {"formation_energy_eV_per_atom": 0.042, "energy_above_hull_meV_per_atom": 56, "cohesive_energy_eV_per_atom": 5.31, "band_gap_eV": 0.0, "states_at_fermi_level_per_eV_per_atom": 0.97, "unenhanced_sommerfeld_coefficient_mJ_per_K2_per_mol_of_atoms": 2.3, "density_g_per_cm3": 14.31, "volume_Å3_per_atom": 12.07, "magnetic_order": "ferromagnetic", "kind_of_order_is_decided_in_this_method": true, "net_moment_μB_per_formula_unit": 2.64, "formation_energy_with_spin_orbit_eV_per_atom": 0.03, "band_gap_with_spin_orbit_eV": 0.0, "states_at_fermi_level_with_spin_orbit_per_eV_per_atom": 0.98, "dimensions_of_bonding": 3, "is_polar": false, "nearest_neighbours_Å": {"Ni–Ir": 2.53, "Ni–Cu": 2.57}, "neighbours": {"Ni1": "6 Ir (2 at 2.53 and 4 at 2.60 Å), 2 Cu at 2.57 Å and 4 Ni at 2.57 Å [cuboctahedron]", "Ni2": "5 Ir (3 at 2.57 and 2 at 2.58 Å), 3 Cu at 2.57 Å and 4 Ni (2 at 2.57 and 2 at 2.60 Å) [cuboctahedron]", "Ir": "8 Ni at 2.53 to 2.60 Å, 2 Ir at 2.55 Å and 2 Cu at 2.60 Å [cuboctahedron]", "Cu": "8 Ni at 2.57 Å and 4 Ir at 2.60 Å [cuboctahedron]"}, "lowest_mixture_of_other_formulas": [{"formula": "NiIr", "space_group": "I4_1/amd", "share_of_atoms": 0.667, "formation_energy_eV_per_atom": -0.021, "structure_is_from": "Alexandria"}, {"formula": "Cu", "share_of_atoms": 0.167}, {"formula": "Ni", "share_of_atoms": 0.167}], "energy_above_that_mixture_meV_per_atom": 56}, "structure": {"origin_choice": 2, "cell": {"a": 5.138, "b": 7.356, "c": 15.329}, "sites": [["Ni", "8a", 0.125, 0.125, 0.125], ["Ni", "16g", 0.125, 0.125, 0.4573], ["Ir", "16g", 0.125, 0.125, 0.2898], ["Cu", "8b", 0.125, 0.125, 0.625]], "relaxed_in": "r²SCAN", "before_relaxation": {"source": "a calculated one from the Alexandria database", "space_group": "Fddd", "origin_choice": 2, "cell": {"a": 5.163, "b": 7.447, "c": 15.481}, "sites": [["Ni", "8a", 0.125, 0.125, 0.125], ["Ni", "16g", 0.125, 0.125, 0.4566], ["Ir", "16g", 0.125, 0.125, 0.2891], ["Cu", "8b", 0.125, 0.125, 0.625]]}}, "run_times": {"relaxation_and_ground_state": ["The learned potential PET-OMat, first guess at the structure, which DFT may not use (12 atoms): 11 s on 4 vCPUs (AMD EPYC).", "Our DFT code, r²SCAN single point, 11 runs (12 atoms): from 14 s (75 k-points, spin-polarised) to 72 s (256 k-points, spin-polarised, light settings) on 4 vCPUs (Intel Xeon), summing to 7.4 min.", "Our DFT code, r²SCAN single point, 11 runs (spin-polarised): from 21 s to 61 s (both of those: 12 atoms, 720 k-points) on 16 vCPUs, summing to 7.4 min.", "Our DFT code, r²SCAN relaxation, 3 runs (12 atoms, 288 k-points, spin-polarised): from 24 s (6 steps) to 60 s (5 steps) on 16 vCPUs (Intel Xeon), summing to 2.1 min.", "Our DFT code, r²SCAN single point (12 atoms, 256 k-points, spin-polarised, light settings): 4.2 min on 4 vCPUs (Intel Xeon).", "Our DFT code, r²SCAN single point with band energies (12 atoms, 720 k-points, bands at 255 k-points, spin-polarised): 69 s on 16 vCPUs (Intel Xeon).", "Our DFT code, r²SCAN single point with density of states (12 atoms, 135 k-points, 1,080-point k-mesh for the density of states, spin-polarised): 27 s on 16 vCPUs (Intel Xeon).", "Our DFT code, r²SCAN+SOC single point with density of states (12 atoms, 135 k-points, 1,080-point k-mesh for the density of states): 49 s on 16 vCPUs (AMD EPYC).", "Together these used 4.0 vCPU-hours."]}}